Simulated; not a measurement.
{"formula": "RhIr7", "space_group": "Fm-3m", "property": "orbital make-up of the electronic states", "method": {"name": "r²SCAN, with Löwdin's projections of the states", "program": "our DFT code", "known_error": "In our tests on 61 crystals, our DFT code and VASP agreed within 0.05 eV on a centre and 1 point on a share nine times in ten, but another choice of orbitals often changes a share by 10 to 60% of itself, and typically moves a centre by 0.1 eV, or by 0.3 for an early metal's d and 0.7 for a metal's p."}, "notes": ["Our DFT code projects the states on free atoms' orbitals, made orthogonal by Löwdin's method, and our own script averages over energy, so counts and shares are approximate.", "A shell's centre is the mean energy of the middle 80% of its filled states, over all its element's atoms, and its marks are the means around their 10% and 90% points. Its count includes its share of the bonds, so a formally empty shell has one too.", "Energies are from the Fermi level, and states are counted down to −12 eV. A shell may have gaps between its marks, so its centre is a mean and needn't be a level. Weight in a distant band can pull a mark far out, and the centre too.", "Densities of states are of both spins, and are converged to about 5%, except beside narrow peaks and in dips. Those at the Fermi level are averaged over about 0.1 eV, so beside a steep edge they take in its tail.", "The rest of the states lies in shells that aren't named, such as most elements' outer s, or in no orbital, as between the atoms. Most metals' empty p shells aren't projected on, so their neighbours' counts and shares take in part of that weight.", "These states are calculated without spin–orbit coupling, which would split Ir 5d."], "structure": {"cell": {"a": 7.678}, "sites": [["Rh", "4a", 0, 0, 0], ["Ir", "4b", 0.5, 0.5, 0.5], ["Ir", "24d", 0, 0.25, 0.25]], "relaxed_in": "r²SCAN", "starting_structure": "a calculated one from the Alexandria database"}, "values": {"filled_shells": {"Rh 4d": {"electrons_per_atom": 8.1, "centre_eV": -3.53, "lower_mark_eV": -6.6, "upper_mark_eV": -0.9}, "Ir 5d": {"electrons_per_atom": 7.8, "centre_eV": -3.95, "lower_mark_eV": -6.9, "upper_mark_eV": -0.9}}, "states_at_the_fermi_level_per_eV_per_atom": 0.92, "mean_states_per_eV_per_atom_in_ranges_from_the_fermi_level": {"−1.5 to 0 eV": 0.91, "−0.3 to 0 eV": 0.87, "0 to 0.3 eV": 1.04, "0 to 1.5 eV": 1.07}, "shares_at_the_fermi_level_percent": {"Ir 5d": 83, "Rh 4d": 13, "the rest": 5}, "states_at_the_fermi_level_per_eV_per_atom_of_its_element": {"Rh 4d": 0.94, "Ir 5d": 0.87}}, "ground_state": {"method": "r²SCAN", "program": "our DFT code", "energy_above_hull_meV_per_atom": 3, "magnetic_order": "none"}, "notes_on_the_results": {"notes": ["Within 1.5 eV of the Fermi level the density of states, per eV and atom and averaged over about 0.1 eV, is highest (1.50) at +0.70 eV. Within 1.5 eV of the Fermi level it is lowest (0.44) at the upper end of that range."]}, "run_times": {"this_property": ["Our DFT code, r²SCAN single point with density of states (8 atoms, 8×8×8 k-mesh, 15×15×15 k-mesh for the density of states): 19 s on 4 vCPUs (AMD EPYC)."]}}